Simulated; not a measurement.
{"formula": "MgPtAgZn", "space_group": "F-43m", "property": "relaxed structure and formation energy", "method": {"name": "r²SCAN", "program": "our DFT code", "known_error": "On alloys and other crystals with few anions or none in our tests, it missed measured formation enthalpies by 0.05 eV per atom and volumes by 1.5% on average. Its competing phases and elements may have used any of our builds. Put on one zero, their energies agreed within 0.13 meV per atom in nine of ten, but about one magnetic run in fifty ended in another state."}, "notes": ["A learned potential took the relaxation's first steps, and DFT finished it. No distortion of lower symmetry was looked for, except any that an order of spins or orbitals brings, so the crystal may be unstable against one.", "The values with spin–orbit coupling rest on a further run, with no atom moved. All the others leave it out. In our tests on six compounds, our DFT code and VASP differed by 0.01 eV per atom on average in the coupling's effect on the formation energy.", "The hull is built from a list of measured and predicted phases of these elements, in the same method. Most of those were relaxed by a learned potential and then loosely by DFT, which in a few left the potential's cell as it was.", "In our tests the cohesive energies of 22 transition metals missed by 0.4 eV per atom on average, and a compound carries its elements' errors in proportion.", "The states at the Fermi level are averaged over about 0.1 eV.", "The formation energy is relative to hcp Mg, fcc Pt, fcc Ag and hcp Zn.", "Our list of phases has no other structure of this formula, so none was compared."], "values": {"formation_energy_eV_per_atom": -0.468, "energy_above_hull_meV_per_atom": 44, "cohesive_energy_eV_per_atom": 3.4, "band_gap_eV": 0.0, "states_at_fermi_level_per_eV_per_atom": 0.3, "unenhanced_sommerfeld_coefficient_mJ_per_K2_per_mol_of_atoms": 0.7, "density_g_per_cm3": 10.49, "volume_Å3_per_atom": 15.54, "magnetic_order": "none", "formation_energy_with_spin_orbit_eV_per_atom": -0.447, "band_gap_with_spin_orbit_eV": 0.0, "states_at_fermi_level_with_spin_orbit_per_eV_per_atom": 0.3, "dimensions_of_bonding": 3, "is_polar": false, "nearest_neighbours_Å": {"Ag–Zn": 2.72, "Mg–Pt": 2.72}, "neighbours": {"Mg": "4 Pt at 2.72 Å, 4 Ag at 2.72 Å and 6 Zn at 3.14 Å", "Pt": "4 Mg at 2.72 Å, 4 Zn at 2.72 Å and 6 Ag at 3.14 Å", "Ag": "4 Zn at 2.72 Å, 4 Mg at 2.72 Å and 6 Pt at 3.14 Å", "Zn": "4 Ag at 2.72 Å, 4 Pt at 2.72 Å and 6 Mg at 3.14 Å"}, "lowest_mixture_of_other_formulas": [{"formula": "MgPtZn", "space_group": "Imma", "share_of_atoms": 0.75, "formation_energy_eV_per_atom": -0.683, "structure_is_by_analogy": true}, {"formula": "Ag", "share_of_atoms": 0.25}], "energy_above_that_mixture_meV_per_atom": 44}, "structure": {"cell": {"a": 6.288}, "sites": [["Mg", "4a", 0, 0, 0], ["Pt", "4c", 0.25, 0.25, 0.25], ["Ag", "4d", 0.75, 0.75, 0.75], ["Zn", "4b", 0.5, 0.5, 0.5]], "relaxed_in": "r²SCAN", "before_relaxation": {"source": "a calculated one from the Open Quantum Materials Database", "space_group": "F-43m", "cell": {"a": 6.354}, "sites": [["Mg", "4a", 0, 0, 0], ["Pt", "4c", 0.25, 0.25, 0.25], ["Ag", "4d", 0.75, 0.75, 0.75], ["Zn", "4b", 0.5, 0.5, 0.5]]}}, "notes_on_the_results": {"notes": ["No lower state came from starting with parallel spins."]}, "run_times": {"relaxation_and_ground_state": ["The learned potential PET-MAD, first guess at the structure, which DFT may not use (4 atoms): 17 s on 4 vCPUs (Intel Xeon).", "Our DFT code, r²SCAN single point, 4 runs (4 atoms): from 5 s (8×8×8 k-mesh, light settings) to 7 s (8×8×8 k-mesh, spin-polarised, light settings) on 4 vCPUs (AMD EPYC), summing to 25 s.", "Our DFT code, r²SCAN relaxation, 2 runs (4 atoms, 4 steps): 9 s (9×9×9 k-mesh) and 15 s (15×15×15 k-mesh) on 4 vCPUs (AMD EPYC).", "Our DFT code, r²SCAN single point with band energies (4 atoms, 9×9×9 k-mesh, bands at 132 k-points): 10 s on 4 vCPUs (AMD EPYC).", "Our DFT code, r²SCAN single point with density of states (4 atoms, 13×13×13 k-mesh): 10 s on 4 vCPUs (AMD EPYC).", "Our DFT code, r²SCAN+SOC single point with density of states (4 atoms, 13×13×13 k-mesh): 11 s on 16 vCPUs (AMD EPYC).", "Together these used 8.7 vCPU-minutes."]}}